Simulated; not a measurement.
{"formula": "Sb2Te2Se", "space_group": "R-3m", "property": "relaxed structure and ground state", "method": {"name": "BEEF-vdW", "program": "VASP 6.6.1", "in_general": "The crystal is relaxed with density functional theory in VASP, a plane-wave PAW code, using BEEF-vdW, a nonlocal van der Waals functional that was trained on molecules, solids and surfaces, with spin. DFT starts from a learned potential's guess (PET-MAD or PET-OMat) where that lies near the starting structure, and from the starting structure too where the guess goes far. A few collinear magnetic orders are tried wherever a moment survives, and the relaxation keeps the starting symmetry unless such an order lowers it. All this is at 0 K, for perfectly ordered crystals, without zero-point energy, spin–orbit coupling or a Hubbard U. VASP gives the energies, forces and stresses, and our own optimiser moves the atoms and the cell, with the stress corrected for the finite cutoff.", "caveats": ["Spin–orbit coupling, which is left out, may narrow or close this gap. In our tests on 257 tellurides, pooled over methods from PBE and r²SCAN to hybrids and G₀W₀, it took 0.2 eV off the gap in the median, and up to 0.6."]}, "values": {"volume_Å3_per_atom": 33.71, "density_g_per_cm3": 5.69, "formation_energy_eV_per_atom": -0.178, "band_gap_eV": 0.29, "least_direct_gap_eV": 0.29, "magnetic_order": "none"}, "structure": {"cell": {"a": 4.281, "c": 31.862}, "sites": [["Sb", "6c", 0, 0, 0.3909], ["Te", "6c", 0, 0, 0.221], ["Se", "3a", 0, 0, 0]], "relaxed_in": "BEEF-vdW", "starting_structure": "a measured one from the Crystallography Open Database", "before_relaxation": {"space_group": "R-3m", "cell": {"a": 4.188, "c": 29.937}, "sites": [["Sb", "6c", 0, 0, 0.3942], ["Te", "6c", 0, 0, 0.2146], ["Se", "3a", 0, 0, 0]]}}, "measured": ["Measured at 302 K: a = 4.188 Å and c = 29.937 Å (Anderson and Krause, Acta Crystallographica B, 1974; COD 9007591). The relaxed volume is 11.2% larger. In the measured cell, the relaxed fractional coordinates put every atom within 0.20 Å of its measured place."], "notes_on_the_results": {"notes": ["Relaxed Sb₂Te₂Se: space group R-3m, 5 atoms in the primitive cell, 33.71 Å³ per atom, 5.69 g/cm³", "Neighbours: Sb has 3 Te at 3.03 Å and 3 Se at 3.08 Å [SbTe₃Se₃ octahedron]. Te has 3 Sb at 3.03 Å. Se has 6 Sb at 3.08 Å.", "The strongest bonds, judged by their lengths, form layers, and the shortest contact between those is Te–Te at 4.25 Å.", "DFT ends in this structure both from the starting structure and from a learned potential's guess.", "Formation energy: −0.178 eV per atom, from rhombohedral Sb (space group R-3m), trigonal Te (space group P3_121) and trigonal Se (space group P3_121).", "Magnetism: no moments survive from a start with parallel spins.", "Band gap (BEEF-vdW): 0.29 eV, direct, at Γ. Spin–orbit coupling, which is left out, may narrow or close this gap. In our tests on 257 tellurides, pooled over methods from PBE and r²SCAN to hybrids and G₀W₀, it took 0.2 eV off the gap in the median, and up to 0.6."]}, "run_times": {"this_calculation": ["VASP, BEEF-vdW single point, 2 runs (5 atoms, 49 k-points, spin-polarised, light settings): 24 to 27 s each on 16 vCPUs.", "The learned potential PET-OMat, finite-difference Hessian to precondition DFT's relaxation, 6 runs (5 atoms): 10 to 11 s each on 4 vCPUs (AMD EPYC), summing to 63 s.", "VASP, BEEF-vdW relaxation, 6 runs (5 atoms): from 71 s (121 k-points, 3 steps) to 3.0 min (121 k-points, 5 steps) on 16 vCPUs, summing to 10 min.", "VASP, BEEF-vdW single point with band energies (5 atoms, 121 k-points, bands at 102 k-points): 66 s on 16 vCPUs (AMD EPYC).", "Together these used 3.4 vCPU-hours."]}}